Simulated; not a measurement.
{"step": "WF6* → WF5* + F*", "covered_by": "F*, 18 in the cell, or 14.5 a nm²", "face": "tetragonal WSi₂(112)", "about": "Part of a network of reactions for the thermal atomic layer deposition of WSi2 on itself. The slab was cut from the crystal at rev-vdW-DF2's lattice (a = 3.226, c = 7.858 Å), and is 8.4 Å thick, with its lowest 57% of atoms held and Si outermost. In rev-vdW-DF2 it had the lowest surface energy of 19 endings of 9 low-index faces that aren't polar, each in its smallest cell, at chemical potentials midway between those of the film's equilibria with its two neighbouring solids. In rev-vdW-DF2's tests of this slab with Cl, CO and an adatom, a finer k-mesh than the energies' moved an energy of adsorption by up to 0.005 eV (0.3%), a wider cell (where the site was the same) by 0.04 eV (2.4%), and more held layers by 0.09 eV (5.5%), where the percentages are of those energies' mean size. Its outer atoms shift off their symmetric places, in patterns that lie within 0.02 eV a cell of one another. The film is taken to be this form of the crystal, though it may grow in another, or be amorphous.", "method": "Plane-wave PAW DFT in our DFT code. rev-vdW-DF2 made the structures and vibrations, from starts that learned potentials proposed, and r²SCAN+rVV10, optB88-vdW and RPBE are single points on those structures. optB88-vdW is close kin to rev-vdW-DF2, so their agreement shows little. RPBE has no dispersion, so it binds large fragments too weakly, to the slab and to each other. A star marks what is adsorbed. Energies are electronic, with no zero-point energy unless they say so. PET-MAD ran with D3 dispersion. The slab is W24Si60, with its lowest 48 atoms held, in a cell of 1.24 nm² by 27.5 Å, with a dipole correction. Its k-mesh is 2×2 shifted for structures and 3×3 for energies, which are extrapolated from a Gaussian smearing of 0.2 eV. Each energy had a search for lower electronic states. rev-vdW-DF2's also tested for a magnet, and the other methods have spin only where it found one. In a bond or a structure the slab's atoms are marked (s) and the layer's (l), and z is from the slab's highest atom under the layer alone. Atoms count as bonded within 1.22 times the sum of their covalent radii plus 0.1 Å, and hollows of different stacking aren't told apart. Wavenumbers are with the slab held still, so by the reduced mass the stretch of a bond to one of its atoms is too low, by up to about half where that atom is much the lighter. The layer is held still too, so the stretch of a heavy atom's bond to one of its light atoms can be several times too low. The layer's copies are spectators, and whatever the equation names is added to them. Every structure has that same count, which stay whole on the slab but are arranged anew, and its energy is taken against the layer alone, as its own search arranged it, which needn't be the lowest way. What is added can squeeze the spectators into the rest of a small cell, which can cost more than on a wide face at this coverage. Only a metal atom that is added, bare or in a complex, may bond to spectators, and not if one of its ligands is their like. Any other bond to one counts as another species, and so as another step. Whether such a layer would form, or last at a process's temperature, isn't tested here. Each reactant and product is at its lowest found, in a cell of its own with the whole layer. But WF6* was sought by landing the free molecule, so a lower form may lie behind a barrier. A path may pass through such a form, and the values still count from the given one.", "the_layer_alone_in_rev-vdW-DF2": {"copies_by_their_bonds": {"F to 1 Si": 12, "F to 1 Si and 1 W": 4, "F to 2 Si": 2}, "it_rebuilds_the_face": "It moves atoms of the slab by up to about 1.5 Å."}, "search": "The learned potential PET-MAD began 36 scans and 80 guesses with the bonds half made, tried tops in 128 further arrangements of the spectators, and refined the lowest. DFT tried 2 of its lowest paths, and a lower one may exist. Moves between sites, of the spectators too, are taken to be faster than the step.", "known_errors": ["Against 15 barriers of small molecules on Ru, Rh, Ir and NiAl, derived from measurements (three are those of functionals that match molecular beams, one of them RPBE), the mean absolute error was 0.41 eV (46% of the mean size) in rev-vdW-DF2, 0.50 (55%) in r²SCAN+rVV10, 0.35 (39%) in optB88-vdW and 0.16 (18%) in RPBE. On average rev-vdW-DF2 put the 7 from the gas 0.56 eV (77%) too low, the 5 splittings on the surface 0.29 eV (31%) too low and the 3 recombinations 0.28 eV (22%) too high. In rev-vdW-DF2, 29 differences between them of over 0.2 eV (0.87 on average) were 58% off, and 86% had the right sign. So rev-vdW-DF2 missed our pass mark (0.2 eV and 25%, with differences under 50% off and 85% right in sign). RPBE met it. Trends between faces are barely tested. No measured case had a halogen, a precursor or a large ligand, or was on Mo or a silicide.", "In all 26 whole reactions that were checked against tabulated enthalpies (of metal halides, carbonyls and RuO₄), all four methods put the way from the gaseous precursor to the film too far uphill, by a mean 1.6 to 1.9 eV a molecule (47% to 57% of the mean size). Their spread doesn't show this error, and how it's shared among the steps is unknown.", "That check is of clean faces. Among spectators only two values were checked, water's binding among O on Ru and CO's barrier to burning among O on Rh (with 0.44 of a layer, against the measured 0.5), and the mean absolute error was 0.18 eV (20% of the mean size) in rev-vdW-DF2, 0.33 (37%) in r²SCAN+rVV10, 0.18 (21%) in optB88-vdW and 0.27 (30%) in RPBE. These are too few for a pass.", "A lower arrangement may exist. A fragment that is no step's reactant has seldom had such a start.", "Of 161 random states and tops on covered faces, a search twice as long from another seed found one lower by over 0.1 eV for 29 (18%), by 1.12 eV at most, and only a higher one for 25. It found one for 1 of the 2 that had none.", "In 14 random cases with no spin in the narrower cells, VASP's r²SCAN+rVV10 gave the saddles' heights over their two ends within 0.008 eV of this program's on average (1.0% of their mean size), and 0.04 eV at worst."], "outcome": "On the lowest proposed path DFT found no saddle, and its products relaxed straight back to the reactants. The path may rise further, so the barrier is a lower bound for it. The top is no stationary point: DFT relaxed it with its reacting coordinates held where PET-MAD's path was highest, and with springs on any other bond within the adsorbate that was about to part.", "top_above_the_reactants_eV": {"covered": {"r²SCAN+rVV10": 1.31, "optB88-vdW": 1.3, "RPBE": 1.12}, "clean": {"rev-vdW-DF2": 0.08, "r²SCAN+rVV10": 0.08, "optB88-vdW": 0.11, "RPBE": 0.29}}, "top_above_the_free_molecule_eV": {"covered": {"r²SCAN+rVV10": 0.84, "optB88-vdW": 0.75, "RPBE": 1.27, "signs": "agree"}, "clean": {"rev-vdW-DF2": -0.89, "r²SCAN+rVV10": -1.36, "optB88-vdW": -1.02, "RPBE": 0.02}}, "rates": {"about": "By transition-state theory, at kT/h over the highest in free energy of the top and the two sides, with no tunnelling, diffusion or count of equivalent paths. Where two fragments meet, a constant is per site, and is to be multiplied by both coverages. The adsorbate's atoms vibrate harmonically on a rigid slab, with imaginary modes and those under 50 cm⁻¹ raised to that, which understates the entropy of what is loosely bound. They leave out the layer's own vibrations and the entropy of its arrangements. The products apart have no energy here, so no rise to them is counted.", "°C": [200, 300, 400], "forward": {"rev-vdW-DF2_zero_point_change_to_the_top_eV": -0.04, "rev-vdW-DF2_prefactor_over_the_top_at_300_°C_per_s": "1.2e+13", "log10_rate_constant_per_s": {"rev-vdW-DF2": [-0.7, 1.7, 3.4], "r²SCAN+rVV10": [-0.6, 1.9, 3.6], "optB88-vdW": [-0.4, 2.0, 3.7], "RPBE": [1.6, 3.6, 5.1], "range": [2.3, 1.9, 1.7], "range_without_RPBE": [0.3, 0.3, 0.3]}}, "from_the_gas": {"about": "Of an ideal gas that is trapped at every collision, and then either leaves or takes this step, on 15 sites a nm². It assumes a free way to where the path begins, which may be a ready hole in the layer, so the real chance may be orders of magnitude lower.", "collisions_per_site_and_s_at_10_Pa": [4700.0, 4300.0, 3900.0], "log10_chance_per_collision_if_the_way_in_is_free": {"rev-vdW-DF2": [-12.8, -10.8, -9.4], "r²SCAN+rVV10": [-11.5, -9.8, -8.5], "optB88-vdW": [-10.6, -9.0, -7.9], "RPBE": [-16.2, -13.6, -11.8], "range": [5.6, 4.6, 3.9], "range_without_RPBE": [2.2, 1.8, 1.5]}}}, "in_rev-vdW-DF2": {"apart": {"WF6*": "no bond to the slab", "F*": "F to 1 Si"}, "along_the_path": {"before": {"eV_against_the_top_on_the_structures_mesh": -1.04, "parting_W1–F3_Å": 1.88, "bonded": "no bond to the slab"}, "top": {"eV_against_the_top_on_the_structures_mesh": 0.0, "parting_W1–F3_Å": 3.85, "bonded": "F to 1 Si"}}, "at_the_top": {"bonds_to_the_slab_Å": {"F3–Si(s)": [1.63]}, "own_bonds_Å": {"W1–F2": 1.82, "W1–F4": 1.88, "W1–F5": 1.84, "W1–F6": 1.82, "W1–F7": 1.88}, "bader_charge_e": -0.61, "bader_charges_e": {"W1": 3.01, "F2": -0.53, "F3": -0.85, "F4": -0.58, "F5": -0.54, "F6": -0.53, "F7": -0.58}, "work_function_eV": {"the_layer_alone": 6.49, "with_it": 5.68}, "moment_of_the_cell_μB": 0.75, "wavenumbers_cm-1": "10i 8 16 24 26 43 91 107 123 125 185 185 215 239 244 593 642 663 676 678 707", "to_the_nearest_spectators_Å": ["F3–F(l) 2.82", "F3–F(l) 2.91", "F3–F(l) 2.98"], "structure_Å": "W1 0.00 0.00 3.85; F2 -0.91 1.36 3.04; F3 0.97 1.37 0.37; F4 1.46 1.14 4.13; F5 -0.17 -0.18 5.67; F6 1.07 -1.20 2.98; F7 -1.50 -1.12 3.65; Si(s) 1.06 1.45 -1.25; F(l) 3.74 0.96 0.73; F(l) -1.31 -0.33 -0.25; F(l) 0.38 4.27 0.71"}}, "notes": ["WF6* is bound differently on the clean face (F to 1 Si (×2)), so the two faces' values are of unlike states.", "On the clean face, the saddle's mode hardly changes the reacting W–F distance, so it's mainly another motion, such as a turn, a slide or an approach to the slab.", "In RPBE the reactant lies above the free molecule at this structure, so barriers and rates from that state mean little there."], "doubts": ["Some of these results are doubtful; see the notes after them."], "notes_on_the_results": {"doubts": ["WF6*, with the layer, moves an atom of the slab by about 1.48 Å, so it doesn't simply lie on the face as that was cut.", "F*, with the layer, moves an atom of the slab by about 1.77 Å, so it doesn't simply lie on the face as that was cut.", "The top, with the layer, moves an atom of the slab by about 1.39 Å, so it doesn't simply lie on the face as that was cut."]}, "run_times": ["a search for a fragment's layers with the learned potential PET-MAD (113 atoms): 4,293 s on 16 vCPUs (AMD EPYC).", "anneals by molecular dynamics, and relaxations with a learned potential, and not DFT (102 atoms): 101 s on one shared H100.", "relaxations with a learned potential, and not DFT (102 atoms): 2 s on one shared H100.", "rev-vdW-DF2 relaxation of a slab in our DFT code, 5 runs (102 atoms): 96 to 160 s each on 16 vCPUs (AMD EPYC, Intel Xeon).", "rev-vdW-DF2 single point on a slab in our DFT code, with a search for lower electronic states, 5 runs (102 atoms): 19 to 283 s each on 16 vCPUs (AMD EPYC).", "a search for a fragment's poses with the learned potential PET-MAD (91 atoms): 800 s on 16 vCPUs (AMD EPYC).", "a search for a step's saddles with the learned potential PET-MAD, 2 runs (91 to 109 atoms): 2,045 to 4,122 s each on 16 vCPUs (AMD EPYC).", "a search for a fragment's poses among spectators with the learned potential PET-MAD (109 atoms): 1,540 s on 16 vCPUs (AMD EPYC).", "rev-vdW-DF2 search for a saddle and its ends in our DFT code, with the learned potential PET-MAD choosing the steps (109 atoms): 2,039 s on 16 vCPUs (AMD EPYC).", "r²SCAN+rVV10 single point on a slab in our DFT code, with a search for lower electronic states, 2 runs (102 atoms): 134 to 365 s each on 16 vCPUs (AMD EPYC, Intel Xeon).", "optB88-vdW single point on a slab in our DFT code, with a search for lower electronic states, 2 runs (102 atoms): 49 to 87 s each on 16 vCPUs (Intel Xeon).", "RPBE single point on a slab in our DFT code, with a search for lower electronic states, 2 runs (102 atoms): 34 to 51 s each on 16 vCPUs (AMD EPYC, Intel Xeon).", "rev-vdW-DF2 single point on a slab in our DFT code, with a search for lower electronic states (109 atoms): 157 s on 32 vCPUs (AMD EPYC).", "r²SCAN+rVV10 single point on a slab in our DFT code, with a search for lower electronic states (109 atoms): 495 s on 32 vCPUs (AMD EPYC).", "optB88-vdW single point on a slab in our DFT code, with a search for lower electronic states (109 atoms): 123 s on 32 vCPUs (AMD EPYC).", "RPBE single point on a slab in our DFT code, with a search for lower electronic states (109 atoms): 148 s on 32 vCPUs (Intel Xeon).", "rev-vdW-DF2 force constants of an adsorbate by finite differences in our DFT code, 2 runs (109 atoms): 650 to 1,374 s each on 16 vCPUs (Intel Xeon)."]}